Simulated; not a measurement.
{"material": "perovskite BaTiO₃ with 1 Na for Ba and 1 F for O in 8 formula units, in the lowest arrangement found, stress-free", "wanted": "its permittivity, soft modes and gap, as a capacitor's dielectric", "series": ["perovskite ATiO₃ with 1 Na for A and 1 F for O in 8 formula units, in the lowest arrangement found, stress-free: A changes", "perovskite BaMO₃ with 1 Na for Ba and 1 F for O in 8 formula units, in the lowest arrangement found, stress-free: M changes"], "method": "Plane-wave PAW DFT in VASP 6.6.1 (a patched build, r10), at 0 K and without spin, in a neutral periodic cell, Ba₇NaTi₈O₂₃F. It has a cutoff of 600 eV, mostly the GW potentials, a correction for Pulay stress, and 8 k-points, moved a quarter of a step off Γ. The learned potential PET-MAD relaxed all 2 distinct arrangements of the added and missing atoms. It then searched for distortions from 35 shaken starts, and PBEsol relaxed its lowest 3 minima and went on from the lowest. Each functional relaxed the atoms and the lattice itself, and went on downhill wherever a vibration at Γ was unstable, alone or with a strain, whose stiffness was taken from the learned potential. So only distortions with this cell's period were tried. PBEsol then relaxed the cell again from forms in which some or all of its oppositely polarised chains of octahedra were made parallel, and from the forms into which a field of 1 MV/cm, in any functional, had switched it while storing under a quarter of its work. The forms that the field gave in the LDA were also relaxed in their own functional. None ended in another form of this phase that was clearly lower. Force constants are by central differences: along all 117 directions in PBEsol, and along the soft and polar ones (25 in r²SCAN+rVV10 and 16 in the LDA) in the others, with PBEsol's between the rest. Optical permittivities and Born charges are by perturbation theory, which VASP doesn't have for meta-GGAs. So each permittivity that is labelled r²SCAN+rVV10 has that functional's structure and forces, but PBEsol's optical part and Born charges on that structure. For fields of 1 MV/cm, the atoms are relaxed at fixed strain under the field's forces on their zero-field Born charges, with the symmetry that the field leaves. Gaps are on a finer mesh through Γ. A hybrid's is for the r²SCAN+rVV10 structure, as PBEsol's gap there plus the hybrid's change from it on a coarse mesh. The dielectric-dependent hybrid is PBE0 with its share of exact exchange set to 1 over PBEsol's mean optical permittivity there. In r²SCAN+rVV10 the force on an atom of Na has a numerical ripple as it crosses the real-space grid. That was measured by sliding the whole crystal rigidly, at one k-point, and taken off the force constants, though some of it remains in the structure and in the values in a field. ", "definitions": "Permittivities are relative and at fixed strain, for one domain with classical ions at 0 K, and have no part from moving walls, hopping defects or carriers. a, b and c are the conventional axes of the ideal perovskite structure, as this cell deforms them. Where it shears them, values along a, b and c are along the three perpendicular directions that lie nearest to them. A mean is a third of the trace. A numerical range is for every force constant being 0.1 eV/Å² stiffer or softer, and a permittivity is given as over a value where a direction that carries a dipole is too flat to resolve. The permittivity between two fields is the change in electric displacement over the change in field, each applied to the relaxed cell. An axis's soft mode is the lowest transverse vibration that gives at least a tenth of the ions' permittivity along it, or else the one that gives most. Where several give about a tenth, a slight change in the forces can change which that is. A negative frequency is an imaginary one. A polar distortion is one that allows a polarisation which the ions on their ideal sites wouldn't, and may be only a dopant's off-centring. Shifts are from the nearest ideal sites, less the anions' mean shift. Their polarisation has no part from the electrons, and includes that of the atoms that move around a dopant or vacancy, which isn't ferroelectricity. Space groups hold within 0.012 Å, and coordinations are Hoppe's effective ones. A cell's framework is the bonds of the cations on Ti's sites, up to 1.3 times each one's mean length. The cell counts as its phase while it keeps most of the ideal framework's bonds, gains few others, and keeps roughly its shape, so it may be tilted, distorted, or rebuilt around a dopant.", "known_errors": ["Against measurements, where the first method is judged by marks that were set beforehand. In these checks alone, a cell with any polar distortion counts as having a 1/ε of 0, since none of the measured crystals is ferroelectric.", "1/ε of titanates and KTaO₃ at room temperature, in r²SCAN+rVV10, PBEsol and the LDA: 5 values are off by a mean 46%, 61% and 32%, or with signs −43%, −61% and −12% (mark 20%). That misses. Scored again afterwards, with each polar cell's own permittivity: 5 values are off by a mean 36%, 42% and 32%, or with signs −33%, −41% and −12%.", "1/ε of rutile, titanates and BaZrO₃ under 50 K, in r²SCAN+rVV10, PBEsol and the LDA: 6 values are off by a mean 32%, 49% and 31%, or with signs −27%, −49% and −2.7% (mark 20%). That misses.", "1/ε between undoped oxides or their axes, in r²SCAN+rVV10, PBEsol and the LDA: 20 changes are off by 23%, 24% and 26% of their mean size (mark 50%); the sign is right in 20, 20 and 20 of 20 (mark 80%). That passes. Scored again afterwards, with each polar cell's own permittivity: 20 changes are off by 24%, 26% and 26% of their mean size; the sign is right in 20, 19 and 20 of 20.", "1/ε with doping or alloying, in rutile, perovskites and MgO, where Al in rutile has only a sign, in r²SCAN+rVV10, PBEsol and the LDA: 7 changes are off by 132%, 122% and 136% of their mean size (mark 50%); the sign is right in 8, 5 and 7 of 10 (mark 80%). That misses. Scored again afterwards, with each polar cell's own permittivity: 7 changes are off by 62%, 72% and 63% of their mean size; the sign is right in 8, 6 and 7 of 10.", "Whether a crystal, alloy or strained film is ferroelectric when cold, in r²SCAN+rVV10, PBEsol and the LDA: it's right in 17, 15 and 17 of 19 (mark 80%). That passes.", "SrTiO₃'s permittivity between ±1 MV/cm at room temperature, from a fit that is probably extrapolated, and which of two directions in rutile a field lowers more, in r²SCAN+rVV10, PBEsol and the LDA: 1 value is off by 39%, 54% and 17%, or with signs 39%, 54% and 17% (mark 30%); the sign is right in 1, 1 and 1 of 1 (mark 100%). That misses.", "Undoped oxides' soft modes at room temperature, in r²SCAN+rVV10, PBEsol and the LDA: 11 values are off by a mean 17%, 27% and 15%, or with signs −14%, −27% and −9% (mark 15%). That misses.", "Undoped oxides' lattice constants at room temperature, in r²SCAN+rVV10, PBEsol and the LDA: 12 values are off by a mean 0.2%, 0.3% and 1.2%, or with signs −0.2%, −0.3% and −1.2% (mark 0.5%). That passes.", "Undoped oxides' optical permittivity, which for the first method is PBEsol's on its structure, in r²SCAN+rVV10, PBEsol and the LDA: 7 values are off by a mean 15%, 16% and 15%, or with signs 15%, 16% and 15% (mark 10%). That misses.", "Undoped oxides' gaps, mostly optical ones, in HSE06, the dielectric-dependent hybrid, r²SCAN+rVV10, PBEsol and the LDA: 18 values are off by a mean 8%, 6%, 29%, 42% and 40%, or with signs −2.6%, 3.0%, −29%, −42% and −40% (mark 10%); 11 changes are off by 38%, 20%, 38%, 48% and 43% of their mean size (mark 50%); the sign is right in 10, 11, 10, 9 and 10 of 11 (mark 80%). That passes.", "A ferroelectric cell's permittivity is that of one frozen domain. So a dopant or strain that makes it more polar can lower it here, and yet raise it at room temperature, by bringing the Curie point nearer. No such permittivity has a check against measurements.", "A finer k-mesh moved a soft mode's force constant by up to 0.1 eV/Å² in rutile, anatase and SrTiO₃, which is about 3% of a permittivity of 100, and 30% of one of 1,000. Equivalent axes can differ by as much. Four cases were repeated whole on finer meshes, which moved their gaps by under 1%.", "In the first 63 repeats in Quantum ESPRESSO, with other potentials, PBEsol's 1/ε differed by a median 3%. Soft crystals differed more: KTaO₃'s permittivity was about 330 here and 2,500 there, and BaO's 109 and 75.", "A doped cell is one arrangement, and not an average over them. So the arrangement, and the cell's shape, can decide the sign of a change, and of a trend with the share.", "The learned potential slightly favours polar forms. Of the first 135 cells that were searched again from another seed, two ended lower, by 1 and 4 meV per formula unit. "], "doubts": ["Some of these results are doubtful; see the notes after them."], "principal_static_permittivities": {"PBEsol": [30.0, 53.4, 640], "LDA": [36.9, 136, 239]}, "optical_permittivity_along_a_b_c": {"PBEsol": [6.16, 5.84, 5.46], "LDA": [6.25, 6.25, 5.66]}, "along a (the most polarisable axis in PBEsol)": {"static_permittivity's_numerical_range": {"PBEsol": [481, 970], "LDA": [169, 207]}, "permittivity_between_fields_of_±1_MV_per_cm": {"PBEsol": 214, "LDA": 229}, "polarisation_gained_in_each_field_uC_per_cm2": {"PBEsol": [19.35, 18.42], "LDA": [8.44, 31.99]}, "energy_stored_in_each_field_J_per_cm3": {"PBEsol": [4.58, 4.97], "LDA": [3.55, 6.13]}}, "soft_mode_along_a_b_c_per_cm": {"PBEsol": [49, 229, 154], "LDA": [76, 76, 89]}, "its_share_of_the_ions'_permittivity": {"PBEsol": [0.85, 0.28, 0.1], "LDA": [0.32, 0.32, 0.13]}, "the_cell's_lowest_and_highest_optical_vibration_per_cm": {"PBEsol": [49, 794]}, "gap_eV": {"PBEsol": 2.05, "LDA": 1.94, "HSE06": 3.58, "dielectric-dependent hybrid": 3.63}, "dielectric-dependent_hybrid's_share_of_exact_exchange": 0.173, "space_group": {"r²SCAN+rVV10": "P1, with a polar distortion", "PBEsol": "P1, with a polar distortion", "LDA": "Cm, with a polar distortion"}, "a_b_c_A": {"PBEsol": [3.932, 3.975, 4.034], "LDA": [3.915, 3.915, 3.983]}, "angles_deg": {"PBEsol": [90.2, 90.0, 90.0], "LDA": [90.1, 90.1, 90.0]}, "volume_per_formula_unit_A3": {"PBEsol": 63.05, "LDA": 61.04}, "polarisation_of_the_ions'_shifts_by_formal_charges_uC_per_cm2": {"PBEsol": 20.8, "LDA": 16.7}, "changes": {"from": "perovskite BaTiO₃, stress-free", "the permittivity between fields of ±1 MV/cm along the most polarisable axis": {"PBEsol": 147.6, "LDA": -30.0, "methods_agree_on_the_sign": "no"}, "the gap, in eV": {"PBEsol": -0.27, "LDA": -0.19, "HSE06": -0.29, "dielectric-dependent hybrid": -0.25, "methods_agree_on_the_sign": "yes"}}, "notes_on_the_results": {"doubts": ["In r²SCAN+rVV10 and PBEsol a vibration that carries a dipole is so soft that the static permittivity along a (the most polarisable axis in PBEsol) is uncertain by more than 20%.", "The functionals differ more than twofold on the static permittivity along a (the most polarisable axis in PBEsol).", "The functionals end in different space groups, which adds to their differences.", "In PBEsol and the LDA a field of 1 MV/cm seems to switch the cell to another polarisation or form, so the permittivity between the fields includes that jump, and may not be reversible.", "In r²SCAN+rVV10, PBEsol and the LDA the cell is polar, so its permittivity may be a frozen ferroelectric's, and far from that at room temperature."]}, "run_times": ["a search with the learned potential PET-MAD (40 atoms): 446 s on 16 vCPUs (AMD EPYC).", "PBEsol relaxation in VASP, 10 runs (40 atoms): 559 to 1,360 s each on 32 vCPUs (AMD EPYC, Intel Xeon).", "PBEsol forces on displaced atoms in VASP, 13 runs (40 atoms): 1,441 to 2,252 s each on 32 vCPUs (AMD EPYC, Intel Xeon).", "r²SCAN+rVV10 relaxation in VASP, 3 runs (40 atoms): 1,273 to 1,765 s each on 32 vCPUs (AMD EPYC, Intel Xeon).", "PBEsol permittivity and Born charges by perturbation theory in VASP, 2 runs (40 atoms): 2,670 to 3,447 s each on 32 vCPUs (AMD EPYC, Intel Xeon).", "r²SCAN+rVV10 forces on displaced atoms in VASP, 11 runs (40 atoms): 863 to 4,296 s each on 32 vCPUs (AMD EPYC, Intel Xeon).", "r²SCAN+rVV10 forces on a crystal that slides across the grid in VASP, 2 runs (40 atoms): 1,197 to 2,501 s each on 16 vCPUs (Intel Xeon).", "r²SCAN+rVV10 relaxation under constant forces in VASP, 7 runs (40 atoms): 756 to 3,863 s each on 32 vCPUs (AMD EPYC, Intel Xeon).", "PBEsol relaxation under constant forces in VASP, 2 runs (40 atoms): 753 to 875 s each on 32 vCPUs (Intel Xeon).", "LDA relaxation in VASP, 5 runs (40 atoms): 300 to 1,276 s each on 32 vCPUs (AMD EPYC, Intel Xeon).", "LDA forces on displaced atoms in VASP, 2 runs (40 atoms): 206 to 1,123 s each on 32 vCPUs (AMD EPYC, Intel Xeon).", "LDA permittivity and Born charges by perturbation theory in VASP (40 atoms): 2,075 s on 32 vCPUs (AMD EPYC).", "LDA relaxation under constant forces in VASP, 2 runs (40 atoms): 619 to 1,247 s each on 32 vCPUs (AMD EPYC, Intel Xeon).", "r²SCAN+rVV10 levels on a fine mesh in VASP (40 atoms): 847 s on 32 vCPUs (Intel Xeon).", "PBEsol levels on a fine mesh in VASP, 2 runs (40 atoms): 458 to 581 s each on 32 vCPUs (AMD EPYC, Intel Xeon).", "LDA levels on a fine mesh in VASP (40 atoms): 714 s on 32 vCPUs (AMD EPYC).", "HSE06 single point in VASP (40 atoms): 1,191 s on 32 vCPUs (AMD EPYC).", "dielectric-dependent hybrid single point in VASP (40 atoms): 966 s on 32 vCPUs (Intel Xeon)."]}